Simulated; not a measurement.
{"formula": "C12H9Cl4N2O2", "space_group": "P-1", "property": "spin–orbit splittings at the band edges", "method": {"name": "r²SCAN with spin–orbit coupling", "program": "dft", "known_error": "In our tests on 11 semiconductors with no atom heavier than tellurium, r²SCAN's split-off energies were typically 5% under the measured ones (in Carrier and Wei, arXiv:cond-mat/0403409), while its gaps are usually too narrow, and its spin splittings have had only one test against measurement (Sakano et al., arXiv:1205.3005)."}, "notes": ["The bands, and so the gap, were made self-consistent with spin–orbit coupling, with no atom moved.", "The crystal has an inversion, which with time reversal keeps every level twofold, so no band's spins are split.", "Coordinates of k are in the reciprocal axes of the conventional cell."], "caution": "The crystal's structure or ground state is in some doubt; see the notes after the results.", "values": {"r²SCAN_gap_without_the_coupling_eV": 0.9, "r²SCAN_gap_with_the_coupling_eV": 0.9, "valence_top_at": "zone-boundary point k = (0.5, 0, 0)", "conduction_bottom_at": "zone-boundary point k = (0.5, −0.5, 0)", "valence_spin_splitting_meV": 0, "valence_spin_splitting_coefficient_α_eV_Å": 0, "conduction_spin_splitting_meV": 0, "conduction_spin_splitting_coefficient_α_eV_Å": 0}, "structure": {"cell": {"a": 6.943, "b": 9.441, "c": 10.986, "alpha": 106.99, "beta": 89.33, "gamma": 109.43}, "sites": [["C", "2i", 0.0112, 0.1918, 0.4607], ["C", "2i", 0.0349, 0.5702, 0.3419], ["C", "2i", 0.1392, 0.2526, 0.573], ["C", "2i", 0.1433, 0.7515, 0.5534], ["C", "2i", 0.1747, 0.6325, 0.4511], ["C", "2i", 0.2487, 0.4376, 0.7867], ["C", "2i", 0.2649, 0.0595, 0.9769], ["C", "2i", 0.2812, 0.9087, 0.9731], ["C", "2i", 0.2945, 0.1803, 0.0881], ["C", "2i", 0.31, 0.8921, 0.0986], ["C", "2i", 0.3505, 0.1701, 0.2111], ["C", "2i", 0.3432, 0.0142, 0.2095], ["H", "2i", 0.0385, 0.1014, 0.3835], ["H", "2i", 0.0375, 0.4722, 0.2615], ["H", "2i", 0.1659, 0.3895, 0.8586], ["H", "2i", 0.2376, 0.7953, 0.6435], ["H", "2i", 0.2651, 0.2149, 0.5887], ["H", "2i", 0.29, 0.5652, 0.8176], ["H", "2i", 0.337, 0.4807, 0.3908], ["H", "2i", 0.384, 0.4039, 0.7701], ["H", "2i", 0.4289, 0.628, 0.5387], ["O", "2i", 0.2648, 0.8017, 0.8712], ["O", "2i", 0.3868, 0.2838, 0.3117], ["N", "2i", 0.1139, 0.371, 0.6671], ["N", "2i", 0.3299, 0.5786, 0.458], ["Cl", "2i", 0.1962, 0.0751, 0.8333], ["Cl", "2i", 0.2617, 0.353, 0.0884], ["Cl", "2i", 0.2883, 0.706, 0.1], ["Cl", "2i", 0.3659, 0.9862, 0.3562]], "relaxed_in": "r²SCAN+rVV10", "starting_structure": "a measured one from the Crystallography Open Database"}, "ground_state": {"method": "r²SCAN+rVV10", "program": "dft", "energy_above_hull_meV_per_atom": 302, "magnetic_order": "none"}, "notes_on_the_results": {"notes": ["Without the coupling, neither edge is a threefold level that lies clear of the other bands, so no split-off energy is given.", "The remaining notes are on the crystal's structure and ground state.", "Its volume ends 5% smaller than in the measured structure from which it began. The calculation leaves out thermal and zero-point expansion.", "In our tests on crystals of molecules, so narrow a gap in r²SCAN+rVV10 was typically 25 to 40% narrower than HSE06's, which may itself be too narrow."]}, "run_times": {"this_property": ["r²SCAN single point, 2 runs (58 atoms): 17 s (16 k-points) and 27 s (72 k-points) on 16 vCPUs (Intel Xeon).", "r²SCAN single point with band energies, 2 runs (58 atoms, 48 k-points): 31 s (bands at 136 k-points) and 41 s (bands at 29 k-points) on 16 vCPUs.", "r²SCAN+SOC single point with band energies (58 atoms, 30 k-points, with a search for the band edges over many further k-points): 87 s on 16 vCPUs (Intel Xeon).", "Together these used 54 vCPU-minutes."]}}